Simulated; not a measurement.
{"formula": "CeNi2As2", "space_group": "P4/nmm", "property": "plasma frequency and Fermi velocity", "method": {"name": "r²SCAN", "program": "The DFT code and BoltzTraP2 26.3.1", "known_error": "In our tests on 28 metals, its plasma frequencies missed the measured ones by 13% in the median and were mostly too high, most of all in the magnets Fe and FeSn, at 1.7 and 2.6 times the measured."}, "notes": ["BoltzTraP2 interpolated the bands from 3376 irreducible k-points. The sums over the Fermi surface are at 300 K, without spin–orbit coupling, averaged over magnetic domains. The plasma frequency is Drude's, unscreened. All electrons are taken to have one mean free path λ, which isn't calculated. Correlations that make electrons heavier are left out.", "These are the figures of the magnetic order that is given, and can change much with that order.", "Where Ce's 4f states lie at the Fermi level, their correlation can make the real velocity and plasma frequency far lower.", "The remaining notes are on the crystal's structure and ground state.", "r²SCAN leaves the 4f electron of trivalent Ce at the Fermi level, which can make an insulator a metal. A partly filled 4f shell has several states in r²SCAN, and a calculation can end in one that is up to 0.1 eV per atom above the lowest.", "r²SCAN can give a metal moments that are too large, or that the real one lacks, and can choose the wrong order."], "caution": "The crystal's structure or ground state is in some doubt; see the notes after the results.", "structure": {"origin_choice": 2, "cell": {"a": 4.221, "c": 9.289}, "sites": [["Ce", "2c", 0.25, 0.25, 0.2459], ["Ni", "2a", 0.75, 0.25, 0], ["Ni", "2c", 0.25, 0.25, 0.6151], ["As", "2b", 0.75, 0.25, 0.5], ["As", "2c", 0.25, 0.25, 0.8709]], "relaxed_in": "r²SCAN", "starting_structure": "a calculated one from the Materials Project"}, "values": {"plasma_frequency_eV": 2.58, "rms_fermi_velocity_1e5_m_per_s": 2.6, "resistivity_times_mean_free_path_1e-16_ohm_m2": 21.4, "lowest_plasma_frequency_eV": 1.97, "highest_plasma_frequency_eV": 2.83, "resistivity_times_mean_free_path_along_best_axis_1e-16_ohm_m2": 17.3, "resistivity_times_mean_free_path_along_worst_axis_1e-16_ohm_m2": 40.7}, "ground_state": {"method": "r²SCAN", "program": "dft", "energy_above_hull_meV_per_atom": 0, "magnetic_order": "antiferromagnetic"}, "notes_on_the_results": {"notes": ["The plasma frequency is 2.83 eV in the ab plane and 1.97 along c, with a root mean square of 2.58. On their own k-mesh, these sums have 0.62 states per eV and atom at the Fermi level.", "The resistivity times λ is 17.3 × 10⁻¹⁶ Ω m² in the ab plane and 40.7 along c, with a harmonic mean of 21.4.", "The remaining notes are on the crystal's structure and ground state.", "One compound that might be among its lowest competing phases, Ce₆Ni₂₀As₁₃ (from the Materials Project, space group P-6, with 39 atoms in its primitive cell), went uncalculated, so the energy above the hull may be too low.", "Learned potentials relaxed some other structures of this formula and put them higher, and DFT didn't calculate them, so one may still be lower.", "In its magnetic order, a distortion strains the crystal by up to 0.6% and shifts atoms by up to 0.03 Å, which is averaged out in the structure that is given."]}, "run_times": {"this_property": ["r²SCAN single point with band energies, 22 runs (20 atoms, 300 k-points, spin-polarised): from 5.9 min (bands at 65 k-points) to 12 min (bands at 320 k-points) on 16 vCPUs (AMD EPYC), summing to 3.0 h.", "BoltzTraP2, band interpolation and Boltzmann transport, 4 runs (20 atoms, 26 bands): from 4 s (65 irreducible k-points) to 12 s (1,221 irreducible k-points) on 4 vCPUs, summing to 28 s.", "BoltzTraP2, band interpolation and Boltzmann transport (20 atoms, 26 bands, 3,376 irreducible k-points): 3.5 min on 32 vCPUs (AMD EPYC).", "Together these used 51 vCPU-hours."]}}